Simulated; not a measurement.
{"formula": "Sr2BiScO6", "space_group": "P2_1/c", "property": "point defect", "of": {"defect": "Eu on Sr's site"}, "method": {"name": "r²SCAN supercell at one k-point, searched from several starting structures in PBEsol, corrected for its size, and set against HSE06's band edges", "program": "VASP 6.6.1, with our DFT code for the band edges and the permittivity, and pydefect 0.10.1 for the correction", "known_error": "Levels of a 4f shell weren't checked against measurement, but in r²SCAN Eu's lay 1.1 and 2.9 eV nearer the valence band, in two crystals, than an empirical model of spectra puts them; formation energies were 0.5 eV off for Schottky and Frenkel pairs, nearly all in halides, and a like calculation of neutral oxygen vacancies was 0.8 eV off."}, "notes": ["Charges from +3 to −3 were calculated, in a supercell of 80 atoms whose images lie 11.6 Å apart. There, at one mean-value k-point, away from Γ, VASP relaxed 24 defect structures with PBEsol, and then, with r²SCAN, the best at each charge that the defect held. A relaxation stops, often at its first step in the second functional, once it is predicted to gain under 4 meV more in the first or 8 meV in the second, and that gain is counted. One that runs out of steps may have up to 50 meV left. The size correction (after Kumagai and Oba) uses a static permittivity of 19 to 22 by axis.", "Where Eu has a partly filled d or f shell, its levels are less sure, since r²SCAN misplaces such a shell. Spin–orbit coupling is left out, though it is strong in the f shell of Eu.", "The remaining notes are on the crystal's structure and ground state.", "The gap in r²SCAN is typically 20 to 30% too narrow, by our tests."], "caution": "Some of these results are doubtful; see the notes after them.", "structure": {"cell": {"a": 5.784, "b": 5.827, "c": 10.031, "beta": 125.2}, "sites": [["Sr", "4e", 0.2572, 0.0334, 0.7501], ["Bi", "2a", 0, 0, 0], ["Sc", "2d", 0.5, 0, 0.5], ["O", "4e", 0.1758, 0.0187, 0.2499], ["O", "4e", 0.2512, 0.7135, 0.0391], ["O", "4e", 0.3257, 0.2134, 0.0391]], "relaxed_in": "r²SCAN", "starting_structure": "a calculated one from the Alexandria database"}, "values": {"host_band_gap_eV": 3.71, "stable_charges": [1, 0, -2, -3], "transition_levels": [{"charges": "+1/0", "above_valence_band_eV": 2.66, "below_conduction_band_eV": 1.05}, {"charges": "0/-2", "above_valence_band_eV": 3.17, "below_conduction_band_eV": 0.54}, {"charges": "-2/-3", "above_valence_band_eV": 3.3, "below_conduction_band_eV": 0.41}], "formation_energy_with_fermi_level_at_valence_band_top_eV": {"+1": -1.98, "0": 0.68, "-1": 3.96, "-2": 7.02, "-3": 10.32}, "formation_energy_with_fermi_level_in_mid_gap_eV": -0.12, "growth_for_these_energies": {"favours_the_defect": "most", "chemical_potentials_from_elements_at_0_K_eV": {"Eu": -6.19, "Sr": -5.23}, "in_equilibrium_with": ["solid Eu₂O₃", "solid Sc₂O₃ from the Materials Project", "solid Eu₃Bi₅O₁₂ (structure by analogy)"]}, "unpaired_electrons": {"+1": 6, "0": 7, "-2": 7, "-3": 8}, "capture_of_a_carrier": {"charge_before": 0, "captures": "hole", "zero_phonon_line_eV": 2.66, "relaxation_energy_eV": 0.54, "mean_phonon_energy_meV": 54, "huang_rhys_factor": 10.1, "classical_barrier_to_nonradiative_capture_eV": 2.08, "emission_peak_if_radiative_eV": 2.12, "emission_width_at_300_K_eV": 0.45}}, "ground_state": {"method": "r²SCAN", "program": "our DFT code", "energy_above_hull_meV_per_atom": 0, "magnetic_order": "none"}, "notes_on_the_results": {"notes": ["Aligned by the mean electrostatic potential, HSE06's valence-band top lies 0.75 eV below r²SCAN's, and its conduction-band bottom 0.35 eV above r²SCAN's, whose gap is 2.60 eV with the supercell's settings. These values leave out spin–orbit coupling, which widens the ground state's gap by 0.04 eV. Unless it is said below, a deep level stays put while those edges move, so its depth changes by that edge's shift.", "The level (0/−2) takes more than one electron at once (negative U), and there the charge −1 lies 0.10 eV higher.", "At a charge of +1, with six unpaired electrons and 97% of the atoms' spin on one Eu, it has 8 O at 2.36 to 2.74 Å, where Sr had 8 O at 2.52 to 2.89 Å. At a charge of 0, with seven unpaired electrons and 96% of the atoms' spin on one Eu, it has 8 O at 2.44 to 2.86 Å, where Sr had 8 O at 2.52 to 2.89 Å. At a charge of −2, with seven unpaired electrons and 97% of the atoms' spin on one Eu, it has 8 O at 2.36 to 2.91 Å, where Sr had 8 O at 2.52 to 2.89 Å. At a charge of −3, with eight unpaired electrons and 81% of the atoms' spin on one Eu, it has 8 O at 2.32 to 3.01 Å, where Sr had 8 O at 2.52 to 2.89 Å.", "At a charge of 0 the defect can capture a hole from the valence-band top, which frees 2.66 eV. The atoms then move, by 1.2 amu^½ Å in mass-weighted distance, and give 0.54 eV to phonons, so the emission peaks at 2.12 eV. Of that relaxation, 0.30 eV is the correction for the cell's size, mostly for the ions' polarisation beyond it. The motion and its forces are only those within the cell. By the forces that set off that motion, the phonons' mean energy is 54 meV, and so the Huang–Rhys factor is 10. That makes the band 0.40 eV wide at half its height in the cold, and 0.45 eV at 300 K. The two states' parabolas cross 2.1 eV up, which is the classical barrier to capture without light. Any error in HSE06's gap passes into these energies. Stiff modes rule the phonons' mean energy, so the Huang–Rhys factor is a lower bound. This isn't the light of a transition within Eu's own d or f shells, which wasn't calculated. The hole is taken from its band's edge, though by this method it first traps itself in this crystal, by 0.48 eV, which would lower the zero-phonon line by as much. In our tests in GaN, this method's emission peaks were 0.15 to 0.9 eV too low.", "With the Fermi level at the valence-band top, the formation energy is −0.28 eV at a charge of +3. By these runs that charge is never stable, and in a larger cell the defect may not keep it.", "O₂ is taken as no richer than at 1000 K and 1 bar, and all else is at 0 K. With the Fermi level less than 1.98 eV above the valence-band top, or less than 0.27 eV below the conduction-band bottom, its energy is below zero, so it would form until it had pushed the Fermi level back.", "By this method, the last electron at a charge of −2 and −3 is bound hardly more deeply, if at all, than one that traps itself in the perfect crystal, which gains 0.53 eV with its self-interaction avoided. So it may belong or pass to the host, and those charges may not be stable. Each charge's spin was set by Hund's rule. Only the nearest neighbours are listed, so longer bonds may be left out. In such a compound of Bi, HSE06's gap may be too wide as well as too narrow, and the levels' depths err with it. The edges' error also passes into the formation energies of charged states, and of those with a shallow or localised carrier."]}, "run_times": {"this_property": ["Our DFT code, r²SCAN single point (20 atoms, 36 k-points): 10 s on 4 vCPUs (Intel Xeon).", "Our DFT code, HSE06 single point with band energies (20 atoms, 36 k-points, bands at 5 k-points): 91 s on 16 vCPUs (Intel Xeon).", "Our DFT code, r²SCAN single point with band energies (20 atoms, 64 k-points, bands at 4 k-points): 52 s on 4 vCPUs (Intel Xeon).", "Our DFT code, r²SCAN DFPT Γ-point phonons, permittivity and Born charges with their ground state (20 atoms, 60 k-points, 144-point k-mesh for the field's response in a reduced basis): 12 min on 16 vCPUs (Intel Xeon).", "pydefect, finite-size charge corrections, 30 runs: 2 to 3 s each on 4 vCPUs, summing to 64 s.", "Its runs, timed or not, include those on the perfect crystal, and any on an element, but not those behind its hull of competing phases."]}}